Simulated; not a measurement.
{"material": "ZnO with Ca on 25% of the cation sites, as a (0001) film at -2% biaxial strain", "wanted": "its permittivity, stiffness and piezoelectric constants", "series": ["ZnO with 12 X on cation sites, in a cell of 48 formula units, as a film at -2% strain: the element X changes", "ZnO with n Ca on cation sites, in a cell of 48 formula units, as a film at -2% strain: the number n changes", "ZnO with 12 Ca on cation sites, in a cell of 48 formula units, as a film: the strain changes"], "method": "Plane-wave PAW DFT in our DFT code, at 0 K, in a neutral periodic cell of 48 formula units, Zn36Ca12O48, with a smooth cutoff centred at 570 eV (510 in HSE06). Structures were searched with the learned potential PET-MAD, and relaxed on the forces of r²SCAN+rVV10. The cations are in one fixed quasi-random arrangement. The film is a bulk cell with no surfaces, whose plane is held at this strain from the same composition's stress-free wurtzite phase (positive is tensile). Its height is free. Values in r²SCAN, PBEsol and LDA are each relaxed again in that functional, on its own lattice. Gaps are between the last filled and the first empty level on four k-points that include Γ, after a search for lower electronic states, and HSE06's are on the r²SCAN+rVV10 structures. Optical permittivities and Born charges are by perturbation theory, on k-points that our DFT code refines. The ions' harmonic response, the stiffness and the Berry phases are by finite differences on a shifted 2×2×2 k-mesh.", "definitions": "Permittivities are relative and at fixed strain, stiffnesses are at fixed field, and piezoelectric constants are the proper ones. All are those of one domain, with no part from moving walls, hopping defects or a change of phase. Axis 3 is c, from a cation to the anion that it bonds along c, and the tensors are averaged about it. d33f = e33/C33 and e31f = e31 − e33·C13/C33 are a clamped film's, kt² = e33²/(e33² + ε₀·ε33·C33), and the sound speed is the longitudinal one at open circuit. Stiffnesses are the slopes of the stress in the strained state, and C13 is that of σ3. The effective polar frequency is that at which one vibration with all the Born charges' strength would give the ions' part of the permittivity. The shifts are means along axis 3, for a field or a strain along it, and linearity is tested only there. Coordinations are Hoppe's effective ones.", "known_errors": ["Mean errors of r²SCAN+rVV10 against measurements at room temperature, with marks that were set beforehand: undoped wurtzites' stiffness, 5% on 15 values (mark 10%); undoped wurtzites' piezoelectric constants, 17% on 6 values (mark 20%); undoped wurtzites' static permittivity, 8% on 5 values (mark 15%); d33 in wurtzite alloys other than AlScN, 57% on 4 values (mark 30%), which misses; their gain in d33, 37% on 6 changes with doping (mark 50%); wurtzites' optical permittivity, 12% on 11 values (mark 10%) and 37% on 5 changes with doping (mark 50%), which misses.", "For ZnO and its alloys alone, the sizes were off by these amounts: static permittivity +12 to +18% (2 values); constants e +9 to +43% (3 values); constants d +71 to +122% (2 values); stiffness −19 to +14% (5 values); optical permittivity +13 to +20% (7 values).", "Most alloys' measured values are films' or resonators', and laboratories differ by up to about half, so that error may not all be the method's. Strained films, GaN's piezoelectric constants and hosts other than AlN, GaN and ZnO weren't checked against measurements.", "Against denser k-meshes, in three alloys, the semilocal permittivities, stiffnesses and e33 moved by 0.2% at most, and the shears' e by under 2%.", "In 8 polar cells VASP, along our DFT code's patterns of shifts, differed on average by 12.6% in the ions' part of ε33, 1.2% in e33 and 0.3% in C33.", "In 12 nitride alloys, the standard deviation between two or three quasi-random arrangements was 0 to 8% in e33, 1 to 12% in d33f and 0 to 5% in ε33."], "phases": {"wurtzite": {"static_permittivity_33": {"r²SCAN+rVV10": 9.4, "r²SCAN": 9.44, "PBEsol": 10.04, "LDA": 9.57}, "static_permittivity_11": {"r²SCAN+rVV10": 8.19, "r²SCAN": 8.22, "PBEsol": 8.86, "LDA": 8.46}, "optical_permittivity_33": {"r²SCAN+rVV10": 3.99, "r²SCAN": 3.95, "PBEsol": 4.46, "LDA": 4.39}, "optical_permittivity_11": {"r²SCAN+rVV10": 3.91, "r²SCAN": 3.88, "PBEsol": 4.36, "LDA": 4.3}, "e33_C_per_m2": {"r²SCAN+rVV10": 1.46, "r²SCAN": 1.35, "PBEsol": 1.26, "LDA": 1.39}, "e31_C_per_m2": {"r²SCAN+rVV10": -0.7, "r²SCAN": -0.69, "PBEsol": -0.68, "LDA": -0.69}, "e15_C_per_m2": {"r²SCAN+rVV10": -0.58, "r²SCAN": -0.54, "PBEsol": -0.53, "LDA": -0.57}, "d33f_pm_per_V": {"r²SCAN+rVV10": 8.97, "r²SCAN": 8.06, "PBEsol": 7.45, "LDA": 7.7}, "e31f_C_per_m2": {"r²SCAN+rVV10": -1.64, "r²SCAN": -1.52, "PBEsol": -1.43, "LDA": -1.55}, "thickness_coupling_kt2_percent": {"r²SCAN+rVV10": 13.6, "r²SCAN": 11.5, "PBEsol": 9.6, "LDA": 11.2}, "C33_GPa": {"r²SCAN+rVV10": 163, "r²SCAN": 168, "PBEsol": 169, "LDA": 180}, "C11_GPa": {"r²SCAN+rVV10": 167, "r²SCAN": 170, "PBEsol": 167, "LDA": 178}, "C12_GPa": {"r²SCAN+rVV10": 115, "r²SCAN": 113, "PBEsol": 111, "LDA": 121}, "C13_GPa": {"r²SCAN+rVV10": 105, "r²SCAN": 104, "PBEsol": 101, "LDA": 111}, "C44_GPa": {"r²SCAN+rVV10": 26, "r²SCAN": 27, "PBEsol": 26, "LDA": 27}, "sound_speed_along_c_km_per_s": {"r²SCAN+rVV10": 6.19, "r²SCAN": 6.23, "PBEsol": 6.17, "LDA": 6.3}, "gap_eV": {"r²SCAN+rVV10": 1.88, "r²SCAN": 1.92, "PBEsol": 1.42, "LDA": 1.5, "HSE06": 3.18}, "lattice_constants_A": {"r²SCAN+rVV10": [3.303, 5.352], "r²SCAN": [3.311, 5.376], "PBEsol": [3.298, 5.381], "LDA": [3.257, 5.31]}, "what_explains_them_in_r²SCAN+rVV10": {"c_over_a": 1.62, "mean_u": 0.3799, "least_and_most_buckling_of_a_column_A": [0.38, 0.74], "volume_per_cation_site_A3": 25.28, "density_g_per_cm3": 4.929, "by_element": {"Zn": {"coordination": 4.0, "bond_A": 1.968, "bader_charge_e": 1.27, "born_charge_11_33_e": [2.02, 2.07], "shift_against_O_pm_per_MV_per_cm": 0.29, "shift_against_O_pm_per_percent_of_strain": 0.87}, "Ca": {"coordination": 4.0, "bond_A": 2.207, "bader_charge_e": 1.53, "born_charge_11_33_e": [2.27, 2.33], "shift_against_O_pm_per_MV_per_cm": 0.51, "shift_against_O_pm_per_percent_of_strain": 3.26}, "O": {"coordination": 3.7, "bond_A": 2.001, "bader_charge_e": -1.33, "born_charge_11_33_e": [-2.08, -2.14]}}, "mean_stress_in_the_plane_GPa": -2.7, "effective_polar_frequency_11_33_per_cm": [399, 365], "ions'_part_of_the_permittivity_33": {"linear": 5.41, "between fields of ±1 MV/cm": 5.41}, "with_the_ions_clamped": {"e33_C_per_m2": -0.61, "C33_GPa": 273}, "ions'_part_of_e33_C_per_m2": {"linear": 2.07, "between strains of ±0.5%": 2.07}}}}, "changes": {"from": "ZnO with Ca on 25% of the cation sites, as a (0001) film at 0% biaxial strain", "the wurtzite phase's static permittivity along c": {"r²SCAN+rVV10": -0.94, "r²SCAN": -0.98, "PBEsol": -0.98, "LDA": -0.92, "methods_agree_on_the_sign": "yes"}, "the wurtzite phase's e33, in C/m²": {"r²SCAN+rVV10": -0.36, "r²SCAN": -0.41, "PBEsol": -0.45, "LDA": -0.45, "methods_agree_on_the_sign": "yes"}, "the wurtzite phase's d33 with its plane clamped, in pm/V": {"r²SCAN+rVV10": -4.43, "r²SCAN": -4.82, "PBEsol": -5.34, "LDA": -5.15, "methods_agree_on_the_sign": "yes"}, "the wurtzite phase's thickness coupling kt², in %": {"r²SCAN+rVV10": -7.5, "r²SCAN": -8.2, "PBEsol": -8.7, "LDA": -9.0, "methods_agree_on_the_sign": "yes"}, "the wurtzite phase's C33, in GPa": {"r²SCAN+rVV10": 27, "r²SCAN": 32, "PBEsol": 35, "LDA": 37, "methods_agree_on_the_sign": "yes"}}, "r²SCAN+rVV10_structure_of_the_wurtzite_phase": {"cell_A": [[9.909, 0.0, 0.0], [0.0, 11.442, 0.0], [0.0, 0.0, 10.704]], "fractional_positions": {"Zn": "0.0053 0.0083 0.9931; 0.1660 0.2508 0.0027; 0.9982 0.1637 0.2496; 0.1627 0.4131 0.2410; 0.9887 0.0032 0.5012; 0.1467 0.2547 0.5002; 0.9920 0.1702 0.7505; 0.1605 0.4147 0.7539; 0.9995 0.4944 0.9930; 0.0018 0.6738 0.2542; 0.1522 0.9249 0.2623; 0.9905 0.4980 0.5043; 0.1545 0.7510 0.5032; 0.9858 0.6602 0.7375; 0.1585 0.9188 0.7401; 0.3266 0.1815 0.2674; 0.5112 0.4105 0.2655; 0.5103 0.2459 0.4976; 0.3314 0.4959 0.0102; 0.4960 0.7500 0.9919; 0.5115 0.9258 0.2619; 0.5066 0.7466 0.5058; 0.5055 0.9122 0.7405; 0.8373 0.2461 0.9961; 0.6754 0.1591 0.2643; 0.6786 0.9943 0.5069; 0.8328 0.2492 0.5068; 0.6744 0.1603 0.7449; 0.8413 0.4154 0.7559; 0.6668 0.5049 0.9955; 0.8319 0.7436 0.9928; 0.8431 0.9205 0.2492; 0.6802 0.5038 0.5092; 0.8327 0.7508 0.4983; 0.6784 0.6724 0.7519; 0.8462 0.9138 0.7448", "Ca": "0.1296 0.7566 0.9922; 0.3340 0.9948 0.0279; 0.5133 0.2628 0.0196; 0.3342 0.9974 0.4766; 0.3227 0.1560 0.7489; 0.5109 0.4145 0.7366; 0.3287 0.6735 0.2354; 0.3211 0.4927 0.4834; 0.3283 0.6711 0.7560; 0.6825 0.9881 0.9913; 0.8452 0.4130 0.2453; 0.6685 0.6770 0.2425", "O": "0.0012 0.0054 0.1800; 0.1613 0.2473 0.1896; 0.9914 0.1642 0.4348; 0.1322 0.4088 0.4218; 0.9980 0.0094 0.6847; 0.1447 0.2572 0.6835; 0.0030 0.1714 0.9360; 0.1675 0.4153 0.9419; 0.0212 0.5174 0.1754; 0.1491 0.7703 0.1950; 0.9941 0.6612 0.4384; 0.1389 0.9107 0.4423; 0.0004 0.4966 0.6876; 0.1413 0.7547 0.6888; 0.9698 0.6453 0.9186; 0.1626 0.9339 0.9221; 0.3314 0.0074 0.2425; 0.5058 0.2426 0.2256; 0.3257 0.1937 0.4522; 0.5226 0.4135 0.4511; 0.3336 0.9743 0.6824; 0.5122 0.2309 0.6803; 0.3315 0.1742 0.9557; 0.4977 0.4375 0.9397; 0.3401 0.4788 0.2016; 0.4987 0.7798 0.1725; 0.3302 0.6850 0.4490; 0.5274 0.9057 0.4414; 0.3169 0.4921 0.6873; 0.5177 0.7477 0.6880; 0.3262 0.6636 0.9714; 0.4967 0.9066 0.9229; 0.6741 0.0002 0.1990; 0.8318 0.2316 0.1807; 0.6745 0.1586 0.4480; 0.8312 0.4113 0.4507; 0.6770 0.9938 0.6935; 0.8318 0.2535 0.6911; 0.6799 0.1694 0.9274; 0.8304 0.4125 0.9451; 0.6559 0.4933 0.1797; 0.8525 0.7616 0.1755; 0.6701 0.6637 0.4477; 0.8358 0.9125 0.4339; 0.6946 0.5123 0.6925; 0.8339 0.7549 0.6812; 0.6637 0.6701 0.9409; 0.8668 0.9009 0.9275"}}, "run_times": ["one phase's search with PET-MAD, and its r²SCAN+rVV10 relaxations in our DFT code, 2 runs (96 atoms): 131 to 190 s each on 8 vCPUs (AMD EPYC, Intel Xeon).", "one phase's r²SCAN+rVV10 relaxations in our DFT code as a clamped film, with starts and steps from PET-MAD (96 atoms): 237 s on 8 vCPUs (Intel Xeon).", "r²SCAN+rVV10 relaxations and responses to fields and strains, for 1 phase, in our DFT code (96 atoms): 113 s on one H100.", "the phases relaxed again in r²SCAN, in our DFT code, with steps from PET-MAD (96 atoms): 146 s on 8 vCPUs (Intel Xeon).", "r²SCAN relaxations and responses to fields and strains, for 1 phase, in our DFT code (96 atoms): 75 s on one H100.", "the phases relaxed again in PBEsol, in our DFT code, with steps from PET-MAD (96 atoms): 169 s on 8 vCPUs (Intel Xeon).", "PBEsol relaxations and responses to fields and strains, for 1 phase, in our DFT code (96 atoms): 63 s on one H100.", "the phases relaxed again in LDA, in our DFT code, with steps from PET-MAD (96 atoms): 242 s on 8 vCPUs (Intel Xeon).", "LDA relaxations and responses to fields and strains, for 1 phase, in our DFT code (96 atoms): 61 s on one H100.", "HSE06 single points in our DFT code, with a search for lower electronic states (96 atoms): 12 s on one H100."]}